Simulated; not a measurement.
{"formula": "Sr2MnO3S", "space_group": "P4/nmm", "property": "Bader charges", "method": {"name": "r²SCAN, with Bader's analysis of the density", "program": "our DFT code", "known_error": "In our tests on over 100 crystals, our DFT code's and VASP's mean charges of an element differed by 0.01 e in the median, and by about 0.3 e at most, in perchlorates, where our DFT code's match a calculation with all the electrons."}, "notes": ["Sites are numbered by element in the order of the structure's list, and are given only where an element's atoms differ by 0.05 e or more.", "A Bader charge is not an oxidation state: in a salt it's usually smaller, and in an alloy it also counts how the atoms share the space.", "Our own script averages the atoms' charges, and gives any maximum of the density on a bond between two like atoms of a non-metal or metalloid to those atoms.", "Electrons between the atoms, as in an electride, count as an atom's unless the density has a maximum there.", "The remaining notes are on the crystal's structure and ground state.", "Without a U, r²SCAN can turn an insulating oxide or halide with moments into a metal.", "r²SCAN can give a metal moments that are too large, or that the real one lacks, and can choose the wrong order."], "caution": "The crystal's structure or ground state is in some doubt; see the notes after the results.", "values": {"mean_charges_e": {"Sr": 1.56, "Mn": 1.84, "O": -1.27, "S": -1.16}, "charges_of_unlike_sites_e": {"Sr1": 1.6, "Sr2": 1.53, "O1": -1.3, "O2": -1.25}, "mean_basin_volumes_Å3": {"Sr": 16.0, "Mn": 7.4, "O": 13.1, "S": 26.2}}, "structure": {"origin_choice": 2, "cell": {"a": 3.928, "c": 13.573}, "sites": [["Sr", "2c", 0.25, 0.25, 0.0985], ["Sr", "2c", 0.25, 0.25, 0.3613], ["Mn", "2c", 0.25, 0.25, 0.7779], ["O", "2c", 0.25, 0.25, 0.9161], ["O", "4f", 0.75, 0.25, 0.2253], ["S", "2c", 0.25, 0.25, 0.5953]], "relaxed_in": "r²SCAN", "starting_structure": "a calculated one from the Alexandria database"}, "ground_state": {"method": "r²SCAN", "program": "our DFT code", "energy_above_hull_meV_per_atom": 121, "magnetic_order": "antiferromagnetic"}, "notes_on_the_results": {"notes": ["The remaining notes are on the crystal's structure and ground state.", "In its magnetic order, a distortion strains the crystal by up to 0.8%, which is averaged out in the structure that is given."]}, "run_times": {"this_property": ["Our DFT code, r²SCAN single point with Bader charges (28 atoms, 256 k-points, spin-polarised): 57 s on 16 vCPUs (AMD EPYC)."]}}